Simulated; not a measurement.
{"subject": "A step of wet etching: the Ge–Si bond of GeF₃–SiH₃, attacked in water by peracetic acid, as an oxidant, with 3 further water molecules", "context": "The cluster is a free molecule that stands for one site of SiGe, with no lattice to hold it. The etchant is met in mixtures of HF, H₂O₂ and acetic acid. Clusters and etchants are crossed systematically, so this needn't be a workable etch, and one step's rate isn't a film's etch rate.", "cluster_smiles": "[F][Ge:1]([F])([F])[SiH3:2]", "etchant_smiles": "[OH:3][O:4]C(C)=O", "numbered_atoms": "1 is the centre, 2 leaves it, and 3 or an atom like it attacks, and parts from 4. Protons on N, O, S and halogens are free to move, so the names are of the starting forms.", "total_charge": 0, "method": {"search": "A learned potential (OrbMol-v2), with a correction for the solvent that we fitted to DFT, searched at random for the complexes, intermediates and saddles, with protons passing directly or by way of the other molecules. It kept only paths on which the named etchant breaks the named bond, though a water may bind the centre too, and which leave the cluster's other bonds whole. So an attack by another of the molecules, on another bond or on a capping group may be faster. Most of that search ran on a quicker network that we taught to copy the potential, which then refined the lowest. A further search sought only a 1,2-shift, in which the oxidant's O binds one end of the bond, and the other end moves on to it as the oxidant splits. All structures are closed shells, so no path by way of radicals, or of the solid's own electrons and holes, was searched.", "structures_and_vibrations": "B3LYP-D4 in PySCF, in a C-PCM continuum of water with SMD's radii (but at least 2 Å for metals), then converged the lowest candidates, followed each saddle downhill to both its ends by relaxations in short steps, and gave the vibrations, by differences of its forces. Its basis is def2-SVP on H to F, and def2-TZVP on heavier atoms without the main groups' f functions, with diffuse functions on N, chalcogens and halogens. Every structure, vibration and energy here is from DFT or beyond. ", "energies": "Final energies are single points by PySCF, in the def2-TZVPD basis with density fitting, in SMD's continuum of water at 25 °C, with SMD18's radii for Br and I and at least 2 Å for each metal. Elements past Kr have def2's scalar-relativistic core potentials, and there is no other relativity, no spin–orbit coupling and no counterpoise correction. The second continuum is C-PCM, with 1.2 times the van der Waals radii (1.32 Å for H, and at least 2.4 Å for metals) and no surface tensions. The values in a vacuum are on the same structures. There most ions with two or more negative charges don't bind their last electrons, which only the basis holds in. CCSD(T) is a composite estimate of its basis limit in a vacuum, with ωB97M-V's solvation energy added: Hartree–Fock in quadruple zeta, MP2's correlation extrapolated from triple and quadruple zeta (both by PySCF), and Psi4's DLPNO-CCSD(T) less its local MP2 in triple zeta, with its normal cut-offs, but for a tight one on pairs and looser ones on triples. The bases are jun-cc-pV(n+d)Z for H, B to F and Al to Cl, cc-pwCVnZ for the d block, and aug-cc-pwCVnZ less its highest diffuse shell for the heavier p block, with core potentials from Cu on. The d block's outer cores and the heavier p block's d shells are correlated, and other cores are frozen. On 14 small reactions of ours, the local approximation was 0.014 eV (0.6% of their mean size) from canonical CCSD(T) on average, and at most 0.04 eV (3%), and bound every complex a little too weakly.", "charges_and_bond_orders": "Charges, Wiberg's bond orders (both in intrinsic atomic orbitals) and frontier levels are ωB97M-V's in SMD. Atoms are numbered by their lines in that point's own structure, and angles are in degrees.", "free_energies": "A free energy adds to each method's energy the zero-point and thermal terms of a rigid rotor and harmonic oscillator, with Grimme's free-rotor entropy for soft modes, at 1 mol/L. Each state is the lowest arrangement that was found for it, with no symmetry number or entropy of conformers, so values are for one bond. Changes of conformer and of hydrogen bonds, the moves of protons away from an intermediate's centre or within the reactants' and products' complexes, and a metal's uptake of water are all taken to be fast.", "barriers_and_rates": "The barrier is the largest rise in free energy along the path, from the separate reactants, their complex, or any intermediate that is reached before that rise's top. B3LYP-D4, with estimated thermal terms, judges which minima off the path are so reached. But where such a minimum seemed deep enough to raise the barrier, and its way in lay within about 30 kJ/mol of that top, ωB97M-V at 25 °C settles it for all methods. Every method's barrier is along the path that is lowest by ωB97M-V, which needn't be its own lowest. Rates are Eyring's, with no tunnelling or recrossing. The continuum is that of pure water at 25 °C at every temperature, which is a rough stand-in for a hot or concentrated bath, and its own entropy is counted in the energy. Bringing molecules together costs a gas's entropy here, so a barrier from the separate reactants probably grows too fast with temperature, by roughly 15 kJ/mol in 100 K, and these rates give no reliable activation energy."}, "known_errors": "These calculations missed their check against measurements, in every method. On 31 measured rates of molecules in water, ωB97M-V's barriers are 13 kJ/mol (17%) off on average, which is over a hundredfold in rate. It orders 49 of 53 clearly different pairs of molecules' rates rightly, but its differences are about as far off as the measured ones are large. Against 19 etch rates of Si, Ge and their compounds, each taken as one site's barrier, it's 27 kJ/mol (30%) off, and orders only 16 of 21 clear pairs rightly, so it doesn't predict selectivities. Its 22 activation energies are 30 kJ/mol (51%) too low on average. No molecule tested an oxidation, fluoride's attack on Si, or any bond of Si or Ge but Si–O, and nothing tested HfO₂, ZrO₂, a low-k film or any III–V compound but AlN. For bonds of Ge, ωB97M-V rightly makes SiGe slower than Si in TMAH, but with a barrier 40 kJ/mol (46%) too high. That of Ge in H₂O₂ is 57 (83%) too high, which wrongly makes it slower than Si there, though it really etches far faster. In our oxidations by peroxides, ωB97M-V is on average 14 kJ/mol (about 12% of the barrier) above CCSD(T) at 100 highest saddles whose O–O is over 1.7 Å, by up to 49, but on average level with it at 292 shorter ones. So a barrier with a long O–O is probably too high, and its choice between two mechanisms with unlike O–O lengths is unreliable. The products' complex is the lowest oxidised form that was found, which may lie further steps beyond the last saddle. In our own tests, three new searches in place of the one, with an earlier and less thorough way of following them up, moved 102 barriers by 4 kJ/mol (6%) on average, 13 of them by over 10, and by at most 26. Converging and vibrating the structures again in a triple-zeta basis on every atom moved 21 smaller cases' barriers by 1.2 kJ/mol (1.4%) on average, and by at most 4. The forces leave out the grid's response. Adding it, on a finer grid, moved 34 structures' free energies by 0.3 kJ/mol on average (0.4% of a typical barrier), and by at most 3.", "separate_reactants": {"about": "The zero of every level is the cluster alone at 1 mol/L, and the etchant together with its waters at 1 mol/L, each in the continuum.", "cluster": {"centre": "Ge2", "centre's_charge": 1.5, "centre's_neighbours": [{"atoms": "Ge2–Si5", "group": "SiH₃, which leaves", "length_ang": 2.409, "bond_order": 0.89, "charge": 0.5}, {"atoms": "Ge2–F1", "group": "F", "length_ang": 1.765, "bond_order": 0.65, "charge": -0.57, "hydrogen_bonds_accepted": 0, "angle_from_the_leaving_atom": 117}, {"atoms": "Ge2–F3", "group": "F", "length_ang": 1.765, "bond_order": 0.65, "charge": -0.57, "hydrogen_bonds_accepted": 0, "angle_from_the_leaving_atom": 117}, {"atoms": "Ge2–F4", "group": "F", "length_ang": 1.765, "bond_order": 0.65, "charge": -0.57, "hydrogen_bonds_accepted": 0, "angle_from_the_leaving_atom": 117}], "highest_filled_eV": -11.655, "lowest_empty_eV": 0.528}, "etchant_with_its_waters": {"molecules": "C₂H₄O₃ + 3 H₂O", "highest_filled_eV": -11.032}}, "mechanism": "oxidation in several steps", "lowest_path_found": [{"point": "the reactants' complex", "molecules": "GeSiH₃F₃ + C₂H₄O₃ + 3 H₂O", "free_energy_at_25_C_kJ_per_mol": {"ωB97M-V": 18.6, "PBE0-D3(BJ)": 22.5, "r²SCAN-D4": 16.4, "LC-ωPBE-D3(BJ)": 23.2, "ωB97M-V in C-PCM": 18.7}, "energy_without_thermal_terms_by_ωB97M-V_kJ_per_mol": -34.4, "centre": "Ge2", "centre's_charge": 1.46, "centre's_neighbours": [{"atoms": "Ge2–Si5", "group": "SiH₃, which leaves", "length_ang": 2.399, "bond_order": 0.9, "charge": 0.5}, {"atoms": "Ge2–F1", "group": "F", "length_ang": 1.78, "bond_order": 0.62, "charge": -0.58, "hydrogen_bonds_accepted": 0, "angle_from_the_leaving_atom": 114}, {"atoms": "Ge2–F3", "group": "F", "length_ang": 1.776, "bond_order": 0.62, "charge": -0.56, "hydrogen_bonds_accepted": 1, "angle_from_the_leaving_atom": 119}, {"atoms": "Ge2–F4", "group": "F", "length_ang": 1.763, "bond_order": 0.64, "charge": -0.57, "hydrogen_bonds_accepted": 0, "angle_from_the_leaving_atom": 122}], "imaginary_modes_counted_as_real_per_cm": ["10i"]}, {"point": "saddle 1", "what": "Between the two ends of its descents, Si5–O13 forms, Ge2–Si5 breaks and H25 moves from O13 to O11.", "unstable_mode_per_cm": "34i", "that_mode_mostly_changes": ["Si5–O13"], "free_energy_at_25_C_kJ_per_mol": {"ωB97M-V": 28.6, "PBE0-D3(BJ)": 34.1, "r²SCAN-D4": 30.2, "LC-ωPBE-D3(BJ)": 33.1, "ωB97M-V in C-PCM": 32.3}, "energy_without_thermal_terms_by_ωB97M-V_kJ_per_mol": -28.9, "centre": "Ge2", "centre's_charge": 1.46, "centre's_neighbours": [{"atoms": "Ge2–Si5", "group": "SiH₃, which leaves", "length_ang": 2.409, "bond_order": 0.88, "charge": 0.5}, {"atoms": "Ge2–F1", "group": "F", "length_ang": 1.768, "bond_order": 0.64, "charge": -0.57, "hydrogen_bonds_accepted": 0, "angle_from_the_leaving_atom": 121}, {"atoms": "Ge2–F3", "group": "F", "length_ang": 1.78, "bond_order": 0.62, "charge": -0.58, "hydrogen_bonds_accepted": 0, "angle_from_the_leaving_atom": 115}, {"atoms": "Ge2–F4", "group": "F", "length_ang": 1.767, "bond_order": 0.64, "charge": -0.57, "hydrogen_bonds_accepted": 0, "angle_from_the_leaving_atom": 120}], "other_changing_bonds": [{"atoms": "Si5–O13", "length_ang": 3.225, "bond_order": 0}]}, {"point": "intermediate 1", "what": "an intermediate with the bond broken and nothing in its place", "molecules": "C₂H₄O₃ + GeF₃⁻ + SiH₄O + H₃O⁺ + H₂O", "free_energy_at_25_C_kJ_per_mol": {"ωB97M-V": -58.9, "PBE0-D3(BJ)": -42.0, "r²SCAN-D4": -49.5, "LC-ωPBE-D3(BJ)": -30.1, "ωB97M-V in C-PCM": -49.2}, "energy_without_thermal_terms_by_ωB97M-V_kJ_per_mol": -122.1, "centre": "Ge2", "centre's_charge": 1.0, "centre's_neighbours": [{"atoms": "Ge2–Si5", "group": "SiH₃(O), which leaves", "length_ang": 6.653, "bond_order": 0, "charge": 1.03}, {"atoms": "Ge2–F1", "group": "F", "length_ang": 1.895, "bond_order": 0.54, "charge": -0.6, "hydrogen_bonds_accepted": 1, "angle_from_the_leaving_atom": 64}, {"atoms": "Ge2–F3", "group": "F", "length_ang": 1.921, "bond_order": 0.51, "charge": -0.58, "hydrogen_bonds_accepted": 1, "angle_from_the_leaving_atom": 50}, {"atoms": "Ge2–F4", "group": "F", "length_ang": 1.855, "bond_order": 0.6, "charge": -0.64, "hydrogen_bonds_accepted": 0, "angle_from_the_leaving_atom": 130}]}, {"point": "saddle 2", "what": "Between the two ends of its descents, Ge2–O6 forms, Ge2–O12 forms, O6–O7 breaks, H17 moves from O11 to O13 and H23 moves from O12 to O10.", "unstable_mode_per_cm": "424i", "that_mode_mostly_changes": ["O6–O7", "Ge2–O6"], "free_energy_at_25_C_kJ_per_mol": {"ωB97M-V": 19.0, "PBE0-D3(BJ)": 11.7, "r²SCAN-D4": -26.1, "LC-ωPBE-D3(BJ)": 57.3, "ωB97M-V in C-PCM": 31.0}, "energy_without_thermal_terms_by_ωB97M-V_kJ_per_mol": -37.8, "centre": "Ge2", "centre's_charge": 1.12, "centre's_neighbours": [{"atoms": "Ge2–Si5", "group": "SiH₃(O), which leaves", "length_ang": 4.389, "bond_order": 0, "charge": 1.03}, {"atoms": "Ge2–F1", "group": "F", "length_ang": 1.827, "bond_order": 0.59, "charge": -0.61, "hydrogen_bonds_accepted": 0, "angle_from_the_leaving_atom": 43}, {"atoms": "Ge2–F3", "group": "F", "length_ang": 1.881, "bond_order": 0.52, "charge": -0.59, "hydrogen_bonds_accepted": 1, "angle_from_the_leaving_atom": 84}, {"atoms": "Ge2–F4", "group": "F", "length_ang": 1.836, "bond_order": 0.58, "charge": -0.62, "hydrogen_bonds_accepted": 0, "angle_from_the_leaving_atom": 137}, {"atoms": "Ge2–O6", "group": "OH(O)", "length_ang": 2.48, "bond_order": 0.28, "charge": -0.4, "hydrogen_bonds_accepted": 1, "angle_from_the_leaving_atom": 77}], "other_changing_bonds": [{"atoms": "O6–O7", "length_ang": 1.676, "bond_order": 0.71}, {"atoms": "O11–H17", "length_ang": 1.041, "bond_order": 0.62}, {"atoms": "O13–H17", "length_ang": 1.5, "bond_order": 0.2}]}, {"point": "the products' complex", "molecules": "GeSiC₂H₉O₄F₃ + 2 H₂O", "free_energy_at_25_C_kJ_per_mol": {"ωB97M-V": -457.6, "PBE0-D3(BJ)": -432.7, "r²SCAN-D4": -457.0, "LC-ωPBE-D3(BJ)": -455.7, "ωB97M-V in C-PCM": -452.9}, "energy_without_thermal_terms_by_ωB97M-V_kJ_per_mol": -523.7, "centre": "Ge2", "centre's_charge": 1.82, "centre's_neighbours": [{"atoms": "Ge2–Si5", "group": "SiH₃(O), which leaves", "length_ang": 3.181, "bond_order": 0, "charge": 1.01}, {"atoms": "Ge2–F1", "group": "F", "length_ang": 1.802, "bond_order": 0.55, "charge": -0.61, "hydrogen_bonds_accepted": 0}, {"atoms": "Ge2–F3", "group": "F", "length_ang": 1.807, "bond_order": 0.54, "charge": -0.61, "hydrogen_bonds_accepted": 0}, {"atoms": "Ge2–F4", "group": "F", "length_ang": 1.805, "bond_order": 0.55, "charge": -0.61, "hydrogen_bonds_accepted": 0}, {"atoms": "Ge2–O6", "group": "O(Si)", "length_ang": 1.855, "bond_order": 0.57, "charge": -0.96, "hydrogen_bonds_accepted": 1}, {"atoms": "Ge2–O7", "group": "O(C)", "length_ang": 2.017, "bond_order": 0.4, "charge": -0.55, "hydrogen_bonds_accepted": 0}, {"atoms": "Ge2–O11", "group": "OH₂", "length_ang": 1.949, "bond_order": 0.46, "charge": -0.7, "hydrogen_bonds_accepted": 0}]}], "barrier": {"at_25_C_kJ_per_mol": {"ωB97M-V": 77.9, "PBE0-D3(BJ)": 53.7, "r²SCAN-D4": 30.2, "LC-ωPBE-D3(BJ)": 87.4, "ωB97M-V in C-PCM": 80.1}, "range_over_the_methods_kJ_per_mol": 57.2, "that_range_as_percent_of_ωB97M-V's_barrier": 73, "by_ωB97M-V_it_runs": "from intermediate 1 to saddle 2", "its_parts_by_ωB97M-V_kJ_per_mol": {"energy_in_a_vacuum": 105.6, "the_continuum": -21.3, "zero_point_energy": -7.3, "thermal_enthalpy": 0.7, "minus_T_times_entropy": 0.1}, "the_same_rise_by_the_structures'_B3LYP-D4_kJ_per_mol": 50.8}, "rates": [{"celsius": 25, "barrier_by_ωB97M-V_kJ_per_mol": 77.9, "log10_of_the_rate_per_second_with_1_mol_per_L_of_etchant": {"ωB97M-V": -0.9, "PBE0-D3(BJ)": 3.4, "r²SCAN-D4": 7.5, "LC-ωPBE-D3(BJ)": -2.5, "ωB97M-V in C-PCM": -1.2}}, {"celsius": 80, "barrier_by_ωB97M-V_kJ_per_mol": 78.0, "log10_of_the_rate_per_second_with_1_mol_per_L_of_etchant": {"ωB97M-V": 1.3, "PBE0-D3(BJ)": 4.9, "r²SCAN-D4": 6.9, "LC-ωPBE-D3(BJ)": -0.1, "ωB97M-V in C-PCM": 1.0}}], "another_path": {"mechanism": "oxidation in several steps", "points": ["the reactants' complex", {"point": "held point 1", "what": "No lower saddle was found for this part, in which Si5–O13 forms. In its place this is the structure relaxed with Si5–O13 held apart, from which DFT falls to the bonded side when it's let go.", "force_left_on_that_bond_eV_per_ang": 0.07, "free_energy_at_25_C_kJ_per_mol": {"ωB97M-V": 24.0, "PBE0-D3(BJ)": 29.7, "r²SCAN-D4": 27.2, "LC-ωPBE-D3(BJ)": 26.1, "ωB97M-V in C-PCM": 32.5}, "energy_without_thermal_terms_by_ωB97M-V_kJ_per_mol": -27.8, "centre": "Ge2", "centre's_charge": 1.46, "centre's_neighbours": [{"atoms": "Ge2–Si5", "group": "SiH₃, which leaves", "length_ang": 2.404, "bond_order": 0.89, "charge": 0.49}, {"atoms": "Ge2–F1", "group": "F", "length_ang": 1.766, "bond_order": 0.64, "charge": -0.57, "hydrogen_bonds_accepted": 0, "angle_from_the_leaving_atom": 122}, {"atoms": "Ge2–F3", "group": "F", "length_ang": 1.785, "bond_order": 0.61, "charge": -0.59, "hydrogen_bonds_accepted": 0, "angle_from_the_leaving_atom": 112}, {"atoms": "Ge2–F4", "group": "F", "length_ang": 1.767, "bond_order": 0.64, "charge": -0.57, "hydrogen_bonds_accepted": 0, "angle_from_the_leaving_atom": 121}], "other_changing_bonds": [{"atoms": "Si5–O13", "length_ang": 3.368, "bond_order": 0}]}, {"point": "intermediate 2", "what": "an intermediate with the bond whole", "molecules": "GeSiH₅OF₃ + C₂H₄O₃ + 2 H₂O", "free_energy_at_25_C_kJ_per_mol": {"ωB97M-V": 10.0, "PBE0-D3(BJ)": 23.0, "r²SCAN-D4": 19.6, "LC-ωPBE-D3(BJ)": 26.5, "ωB97M-V in C-PCM": 22.4}, "energy_without_thermal_terms_by_ωB97M-V_kJ_per_mol": -49.3, "centre": "Ge2", "centre's_charge": 1.22, "centre's_neighbours": [{"atoms": "Ge2–Si5", "group": "SiH₃(O), which leaves", "length_ang": 2.702, "bond_order": 0.54, "charge": 0.76}, {"atoms": "Ge2–F1", "group": "F", "length_ang": 1.83, "bond_order": 0.58, "charge": -0.58, "hydrogen_bonds_accepted": 1, "angle_from_the_leaving_atom": 124}, {"atoms": "Ge2–F3", "group": "F", "length_ang": 1.832, "bond_order": 0.57, "charge": -0.58, "hydrogen_bonds_accepted": 1, "angle_from_the_leaving_atom": 122}, {"atoms": "Ge2–F4", "group": "F", "length_ang": 1.819, "bond_order": 0.6, "charge": -0.61, "hydrogen_bonds_accepted": 0, "angle_from_the_leaving_atom": 120}]}, {"point": "saddle 3", "what": "Between the two ends of its descents, Si5–O13 forms, Ge2–Si5 breaks, Si5–O11 breaks and H26 moves from O13 to O11.", "unstable_mode_per_cm": "40i", "that_mode_mostly_changes": ["Si5–O13", "Si5–O11"], "free_energy_at_25_C_kJ_per_mol": {"ωB97M-V": 30.1, "PBE0-D3(BJ)": 34.5, "r²SCAN-D4": 33.0, "LC-ωPBE-D3(BJ)": 31.4, "ωB97M-V in C-PCM": 32.1}, "energy_without_thermal_terms_by_ωB97M-V_kJ_per_mol": -19.6, "centre": "Ge2", "centre's_charge": 1.47, "centre's_neighbours": [{"atoms": "Ge2–Si5", "group": "SiH₃, which leaves", "length_ang": 2.403, "bond_order": 0.89, "charge": 0.48}, {"atoms": "Ge2–F1", "group": "F", "length_ang": 1.765, "bond_order": 0.64, "charge": -0.57, "hydrogen_bonds_accepted": 0, "angle_from_the_leaving_atom": 123}, {"atoms": "Ge2–F3", "group": "F", "length_ang": 1.785, "bond_order": 0.61, "charge": -0.59, "hydrogen_bonds_accepted": 0, "angle_from_the_leaving_atom": 112}, {"atoms": "Ge2–F4", "group": "F", "length_ang": 1.767, "bond_order": 0.64, "charge": -0.57, "hydrogen_bonds_accepted": 0, "angle_from_the_leaving_atom": 120}], "other_changing_bonds": [{"atoms": "Si5–O11", "length_ang": 3.643, "bond_order": 0}, {"atoms": "Si5–O13", "length_ang": 3.588, "bond_order": 0}]}, "intermediate 1", "saddle 2", "the products' complex"], "barrier_at_25_C_kJ_per_mol": {"ωB97M-V": 77.9, "PBE0-D3(BJ)": 53.7, "r²SCAN-D4": 33.0, "LC-ωPBE-D3(BJ)": 87.4, "ωB97M-V in C-PCM": 80.1}}, "net_reaction": {"about": "That bond's reaction with the neutral reagent, between separate molecules in the continuum with no explicit water, each at 1 mol/L but for water, which is pure. The path's own products may differ from these, as by taking up water. Against eight measured equilibria, ωB97M-V's net reactions are 28 kJ/mol (109%) too favourable for the four in which HF replaces a borate's OH, and 6 (47%) off on average for the rest.", "smiles": "CC(=O)OO + [F][Ge]([F])([F])[SiH3] >> CC(=O)O + [F][Ge]([F])([F])[O][SiH3]", "free_energy_at_25_C_kJ_per_mol": {"ωB97M-V": -403.7, "PBE0-D3(BJ)": -385.4, "r²SCAN-D4": -390.5, "LC-ωPBE-D3(BJ)": -404.1, "CCSD(T)": -414.3, "ωB97M-V in C-PCM": -403.0}, "energy_without_thermal_terms_by_ωB97M-V_kJ_per_mol": -409.0}, "other_saddles_or_held_points": {"about": "These are the structures' own B3LYP-D4 energies, with no thermal terms, above the reactants' complex. None is on the paths above.", "list": [{"between": ["the reactants' complex", "an adduct"], "is_a_saddle": true, "energy_kJ_per_mol": 7.0, "changing_bonds_ang": ["Ge–O 2.19", "O–H 1.21", "O–H 1.21"]}, {"between": ["an adduct", "an adduct"], "is_a_saddle": true, "energy_kJ_per_mol": 11.2, "changing_bonds_ang": ["Ge–O 2.19", "O–H 1.19", "O–H 1.22"]}, {"between": ["intermediate 2", "an adduct"], "is_a_saddle": false, "energy_kJ_per_mol": 15.4, "changing_bonds_ang": ["Si–O 3.37"]}, {"between": ["an adduct", "an adduct"], "is_a_saddle": true, "energy_kJ_per_mol": 16.6, "changing_bonds_ang": ["Ge–O 2.78"]}, {"between": ["intermediate 2", "an intermediate with the bond broken and nothing in its place"], "is_a_saddle": true, "energy_kJ_per_mol": 22.9, "changing_bonds_ang": ["Ge–Si 3.76", "Si–O 3.23"]}, {"between": ["the products' complex", "an adduct"], "is_a_saddle": true, "energy_kJ_per_mol": 49.0, "changing_bonds_ang": ["Ge–Si 2.50", "Ge–O 1.91", "Si–O 2.41", "O–O 1.70", "O–H 1.09", "O–H 1.36"]}, {"between": ["the products' complex", "an adduct"], "is_a_saddle": true, "energy_kJ_per_mol": 49.2, "changing_bonds_ang": ["Ge–Si 2.51", "Ge–O 1.88", "Si–O 2.29", "O–O 1.65"]}, {"between": ["the products' complex", "an adduct"], "is_a_saddle": true, "energy_kJ_per_mol": 54.8, "changing_bonds_ang": ["Ge–Si 2.53", "Ge–O 2.95", "Si–O 2.57", "O–O 1.75"]}]}, "starts_in_the_search": 13133, "series": ["Ge–SiH₃, with F or SiH₃ on the centre, in which what changes is the number of SiH₃ groups on the centre", "Ge–SiH₃, with H or F on the centre, in which what changes is the number of F groups on the centre", "Ge–SiH₃, with OH or F on the centre, in which what changes is the number of F groups on the centre", "MF₃–M′H₃, in which what changes is the elements M and M′", "GeF₃–SiH₃ with each etchant"], "structures_ang": {"the separate cluster": ["F 1.167 -0.779 1.981", "Ge 0.821 0.247 0.587", "F 0.825 1.839 1.349", "F 2.397 0.262 -0.208", "Si -1.084 -0.326 -0.771", "H -0.753 -1.654 -1.324", "H -1.152 0.745 -1.784", "H -2.221 -0.335 0.171"], "the reactants' complex": ["F -3.428 -0.219 2.870", "Ge -1.908 -0.082 1.954", "F -2.092 -1.552 0.976", "F -2.411 1.175 0.824", "Si 0.041 0.173 3.328", "O 0.188 0.096 0.330", "O 0.596 1.412 -0.029", "C 0.146 1.785 -1.252", "C 0.493 3.217 -1.517", "O -0.466 1.048 -1.996", "O 2.218 -1.357 -0.182", "O 1.007 -3.040 -1.899", "O -1.332 -1.625 -1.803", "H 0.627 1.469 2.942", "H -0.449 0.162 4.723", "H 0.884 -0.996 3.015", "H 1.026 -0.479 0.151", "H -0.423 3.813 -1.374", "H 1.270 3.585 -0.835", "H 0.813 3.318 -2.563", "H 2.516 -1.857 0.594", "H 1.856 -2.034 -0.819", "H 1.349 -3.002 -2.805", "H 0.135 -2.566 -1.928", "H -1.006 -0.699 -1.812", "H -1.654 -1.743 -0.892"], "saddle 1": ["F -1.337 -3.593 0.029", "Ge 0.197 -3.030 0.706", "F 0.610 -4.481 1.651", "F 1.289 -3.295 -0.658", "Si 0.306 -0.963 1.937", "O -0.511 1.780 -1.404", "O -0.011 0.849 -2.363", "C -0.106 -0.446 -1.975", "C 0.433 -1.346 -3.042", "O -0.551 -0.786 -0.899", "O -2.256 1.842 0.847", "O 1.493 2.430 0.106", "O 0.015 2.218 2.381", "H 0.770 -1.361 3.283", "H -1.080 -0.478 1.931", "H 1.295 -0.161 1.204", "H 0.319 2.034 -0.865", "H -0.199 -2.242 -3.103", "H 1.444 -1.660 -2.737", "H 0.489 -0.840 -4.014", "H -2.712 1.033 1.127", "H -1.797 1.594 0.020", "H 1.783 3.343 -0.040", "H 1.044 2.430 0.992", "H -0.860 2.133 1.928", "H -0.066 2.994 2.957"], "intermediate 1": ["F -0.177 -2.051 -1.583", "Ge -1.209 -3.161 -0.445", "F -2.518 -1.783 -0.165", "F -2.174 -3.823 -1.885", "Si -0.399 3.117 1.602", "O 1.542 1.247 -0.318", "O 2.194 -0.024 -0.238", "C 1.683 -0.830 0.716", "C 2.458 -2.106 0.803", "O 0.730 -0.534 1.411", "O -2.307 0.704 -0.562", "O -0.957 1.549 1.456", "O -0.281 0.513 -2.126", "H -1.496 3.892 2.223", "H 0.807 3.136 2.461", "H -0.083 3.689 0.272", "H 0.880 1.080 -1.052", "H 3.152 -2.225 -0.037", "H 3.022 -2.094 1.749", "H 1.746 -2.943 0.837", "H -1.578 0.730 -1.278", "H -2.452 -0.283 -0.387", "H -1.857 1.082 0.275", "H -0.265 0.835 1.411", "H -0.202 -0.474 -2.072", "H -0.260 0.755 -3.065"], "saddle 2": ["F 0.832 3.022 -1.147", "Ge 0.602 2.715 0.640", "F 2.422 2.333 0.925", "F 0.791 4.476 1.123", "Si 1.158 0.278 -2.968", "O -1.035 0.882 0.966", "O -2.227 -0.280 1.161", "C -2.118 -1.230 0.264", "C -3.197 -2.275 0.416", "O -1.255 -1.291 -0.606", "O 2.628 -0.234 0.588", "O 1.054 -0.289 -1.406", "O 0.888 -0.754 2.352", "H -0.034 1.088 -3.305", "H 2.399 1.077 -3.048", "H 1.245 -0.864 -3.913", "H 1.972 -0.531 1.340", "H -3.754 -2.327 -0.532", "H -3.882 -2.054 1.242", "H -2.706 -3.246 0.583", "H 2.062 -0.291 -0.271", "H 2.742 0.746 0.738", "H 0.172 -0.589 -1.050", "H -1.473 1.494 1.593", "H 0.168 -0.194 1.992", "H 0.546 -1.662 2.324"], "the products' complex": ["F 2.782 -0.018 -0.819", "Ge 1.364 0.916 -0.216", "F 2.360 1.830 0.982", "F 1.575 2.146 -1.521", "Si -0.443 2.820 1.582", "O -0.210 1.682 0.398", "O 0.291 -0.179 -1.528", "C -0.950 -0.307 -1.687", "C -1.472 -1.303 -2.662", "O -1.814 0.376 -1.012", "O 1.102 -0.547 1.043", "O 1.718 -2.916 0.116", "O -1.285 -0.912 2.042", "H -1.905 3.060 1.636", "H 0.255 4.085 1.251", "H 0.024 2.326 2.898", "H -1.311 0.998 -0.360", "H -0.789 -1.390 -3.517", "H -2.487 -1.040 -2.985", "H -1.505 -2.278 -2.148", "H 1.375 -1.455 0.692", "H 0.169 -0.642 1.424", "H 2.266 -3.435 0.726", "H 2.256 -2.828 -0.687", "H -1.956 -0.523 1.457", "H -1.409 -0.464 2.894"], "held point 1": ["F -0.618 -3.424 0.726", "Ge 1.056 -2.874 0.604", "F 1.755 -4.398 -0.011", "F 1.605 -3.018 2.277", "Si 1.682 -0.983 -0.742", "O -0.052 1.928 1.848", "O -1.278 1.192 1.793", "C -1.100 -0.141 1.704", "C -2.416 -0.848 1.618", "O -0.002 -0.662 1.682", "O -2.033 1.023 -1.560", "O -0.004 2.659 -0.633", "O 2.360 2.079 -1.970", "H 0.407 -0.436 -1.233", "H 2.519 -1.550 -1.820", "H 2.436 -0.102 0.165", "H 0.028 2.239 0.875", "H -3.258 -0.172 1.809", "H -2.417 -1.681 2.334", "H -2.503 -1.270 0.605", "H -2.083 0.929 -2.524", "H -1.872 0.122 -1.237", "H -0.693 2.076 -1.033", "H 0.834 2.451 -1.106", "H 3.143 2.227 -1.417", "H 2.506 2.633 -2.753"], "intermediate 2": ["F -2.318 -0.250 1.022", "Ge -0.779 -1.163 1.408", "F 0.154 0.305 1.982", "F -1.320 -1.644 3.076", "Si 0.328 -2.999 -0.237", "O -1.189 2.460 -2.044", "O 0.158 2.379 -1.568", "C 0.546 1.118 -1.252", "C 1.967 1.109 -0.779", "O -0.188 0.158 -1.330", "O -0.294 3.023 1.865", "O -2.426 2.424 0.244", "O 1.045 -4.363 -1.399", "H 1.523 -2.147 -0.225", "H -0.770 -2.718 -1.168", "H 0.146 -3.971 0.851", "H -1.721 2.462 -1.173", "H 1.957 0.869 0.295", "H 2.463 2.074 -0.936", "H 2.506 0.308 -1.304", "H -0.074 2.077 1.990", "H -0.498 3.352 2.754", "H -2.500 1.477 0.477", "H -1.723 2.755 0.857", "H 1.247 -4.150 -2.331", "H 1.761 -4.943 -1.076"], "saddle 3": ["F -1.149 -3.695 0.732", "Ge 0.490 -3.093 0.997", "F 1.346 -4.618 0.640", "F 0.621 -3.156 2.758", "Si 1.421 -1.234 -0.208", "O -1.133 1.599 2.298", "O -2.098 0.947 1.468", "C -1.827 -0.355 1.257", "C -2.868 -0.983 0.385", "O -0.850 -0.911 1.724", "O 1.610 0.942 -3.124", "O 0.036 3.168 0.588", "O 2.187 2.228 -0.757", "H 0.298 -0.648 -0.962", "H 2.463 -1.814 -1.080", "H 1.973 -0.363 0.843", "H -0.661 2.194 1.620", "H -3.294 -1.845 0.918", "H -2.366 -1.358 -0.520", "H -3.658 -0.274 0.112", "H 1.795 1.467 -3.918", "H 0.664 0.735 -3.184", "H -0.597 3.490 -0.072", "H 0.803 2.808 0.066", "H 2.809 2.946 -0.947", "H 1.985 1.822 -1.635"]}, "run_times": ["search by a learned potential (OrbMol-v2) plus a model of solvation, 3 runs (26 atoms): 395 to 672 s each on 32 vCPUs (AMD EPYC, Intel Xeon).", "convergence of saddles, with the descents to their ends, by B3LYP-D4 in C-PCM water, in PySCF, 13 runs (26 atoms): 394 to 1,347 s each on 8 vCPUs (AMD EPYC, Intel Xeon).", "relaxation of the lowest candidates by B3LYP-D4 in C-PCM water, in PySCF, 6 runs (26 atoms): 318 to 661 s each on 8 vCPUs (AMD EPYC, Intel Xeon).", "vibrations by B3LYP-D4 in C-PCM water, in PySCF, 9 runs (18 to 26 atoms): 214 to 968 s each on 16 vCPUs (AMD EPYC).", "def2-TZVPD single points in PySCF, in four functionals in SMD water, and in ωB97M-V also in C-PCM and a vacuum, 13 runs (26 atoms): 546 to 1,007 s each on 8 vCPUs (AMD EPYC, Intel Xeon).", "search by a learned potential (OrbMol-v2) plus a model of solvation, 4 runs (8 to 9 atoms): 22 to 279 s each on 4 vCPUs (AMD EPYC).", "relaxation of the lowest candidates by B3LYP-D4 in C-PCM water, in PySCF, 5 runs (8 to 18 atoms): 30 to 457 s each on 4 vCPUs (AMD EPYC).", "vibrations by B3LYP-D4 in C-PCM water, in PySCF, 4 runs (8 to 9 atoms): 50 to 179 s each on 4 vCPUs (AMD EPYC, Intel Xeon).", "search by a learned potential (OrbMol-v2) plus a model of solvation, 2 runs (18 atoms): 284 to 634 s each on 16 vCPUs (AMD EPYC).", "def2-TZVPD single points in PySCF, in four functionals in SMD water, and in ωB97M-V also in C-PCM and a vacuum, 5 runs (8 to 18 atoms): 44 to 325 s each on 4 vCPUs (AMD EPYC)."]}